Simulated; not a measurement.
{"formula": "PrCo2Al8", "space_group": "Pbam", "property": "orbital make-up of the electronic states", "method": {"name": "r²SCAN, with Löwdin's projections of the states", "program": "our DFT code", "known_error": "In our tests on 61 crystals, our DFT code and VASP agreed within 0.05 eV on a centre and 1 point on a share nine times in ten, but another choice of orbitals often changes a share by 10 to 60% of itself, and typically moves a centre by 0.1 eV, or by 0.3 for an early metal's d and 0.7 for a metal's p."}, "notes": ["Our DFT code projects the states on free atoms' orbitals, made orthogonal by Löwdin's method, and our own script averages over energy, so counts and shares are approximate.", "A shell's centre is the mean energy of the middle 80% of its filled states, over all its element's atoms, and its marks are the means around their 10% and 90% points. Its count includes its share of the bonds, so a formally empty shell has one too.", "Energies are from the Fermi level, and states are counted down to −12 eV, or −17 for Pr 5d and Al 3p. A shell may have gaps between its marks, so its centre is a mean and needn't be a level. Weight in a distant band can pull a mark far out, and the centre too.", "Densities of states are of both spins, and are converged to about 5%, except beside narrow peaks and in dips. Those at the Fermi level are averaged over about 0.1 eV, so beside a steep edge they take in its tail.", "The rest of the states lies in shells that aren't named, such as most elements' outer s, or in no orbital, as between the atoms. Most metals' empty p shells aren't projected on, so their neighbours' counts and shares take in part of that weight.", "The d shell of Pr is wide enough to take in part of the neighbours' states, so its weight in the filled states and at the Fermi level can be too high.", "The remaining notes are on the crystal's structure and ground state.", "Pr is calculated as trivalent, with its 4f electrons held in the core, so their moment and levels are left out. Its PAW file is pslibrary's, regenerated with an added f projector that was set by agreement with VASP."], "values": {"filled_shells": {"Pr 5d": {"electrons_per_atom": 2.5, "centre_eV": -2.92, "lower_mark_eV": -6.1, "upper_mark_eV": -0.7}, "Co 3d": {"electrons_per_atom": 8.1, "centre_eV": -2.17, "lower_mark_eV": -3.7, "upper_mark_eV": -1.0}, "Al 3p": {"electrons_per_atom": 2.1, "centre_eV": -3.99, "lower_mark_eV": -8.2, "upper_mark_eV": -1.1}}, "states_at_the_fermi_level_per_eV_per_atom": 0.36, "mean_states_per_eV_per_atom_in_ranges_from_the_fermi_level": {"−1.5 to 0 eV": 0.45, "−0.3 to 0 eV": 0.26, "0 to 0.3 eV": 0.34, "0 to 1.5 eV": 0.4}, "shares_at_the_fermi_level_percent": {"Al 3p": 38, "Co 3d": 32, "Pr 5d": 16, "the rest": 14}, "states_at_the_fermi_level_per_eV_per_atom_of_its_element": {"Pr 5d": 0.62, "Co 3d": 0.63, "Al 3p": 0.19}}, "structure": {"cell": {"a": 12.417, "b": 14.322, "c": 3.987}, "sites": [["Pr", "4g", 0.1592, 0.1817, 0], ["Co", "4g", 0.0346, 0.5944, 0], ["Co", "4g", 0.1515, 0.9036, 0], ["Al", "2a", 0, 0, 0], ["Al", "2d", 0, 0.5, 0.5], ["Al", "4g", 0.096, 0.7472, 0], ["Al", "4g", 0.1593, 0.4559, 0], ["Al", "4h", 0.0275, 0.8684, 0.5], ["Al", "4h", 0.0461, 0.3217, 0.5], ["Al", "4h", 0.1582, 0.6197, 0.5], ["Al", "4h", 0.169, 0.0074, 0.5], ["Al", "4h", 0.236, 0.8289, 0.5]], "relaxed_in": "r²SCAN", "starting_structure": "a calculated one from the Materials Project"}, "ground_state": {"method": "r²SCAN", "program": "our DFT code", "energy_above_hull_meV_per_atom": 0, "magnetic_order_without_4f_moments": "none"}, "notes_on_the_results": {"notes": ["Within 1.5 eV of the Fermi level the density of states, per eV and atom and averaged over about 0.1 eV, is highest (0.75) at −1.15 eV. Within 1.5 eV of the Fermi level it is lowest (0.19) at −0.30 eV."]}, "run_times": {"this_property": ["Our DFT code, r²SCAN single point with density of states (44 atoms, 81 k-points, 510-point k-mesh for the density of states): 2.9 min on 16 vCPUs (AMD EPYC)."]}}